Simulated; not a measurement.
{"material": "amorphous SiO₂/largely crystalline HfO₂ with an oxide layer of 75% Dy and 25% Lu", "family": "dipole layers between amorphous silica and largely crystalline hafnia", "design": {"dopant": "Dy", "codopant": "Lu", "share": 25}, "added_cations_1e14_per_cm2": {"Dy": 5.44, "Lu": 1.81}, "method": "Learned potentials made this structure. NEP89 quenched the two films, and PET-MAD relaxed them, and then, with every mass set to 25 u, melted the middle of the stack at 5000 K, held it at 3200 K for 4.5 ps, cooled it to 1400 K in 9 ps and then to 100 K, and relaxed it. r²SCAN in our DFT code at 500 eV (PAW, Γ point, dipole correction) then relaxed it for up to 12 steps, towards 0.12 eV/Å. Atoms tagged 0 stayed where the potentials put them, and those tagged 2 moved as one body. The undoped stacks' and crystalline oxides' values were calculated beforehand in our DFT code, with the same PAW files. A threshold shift is the vacuum step of a blank, which is the same stack with a layer of HfO₂, less this stack's. The learned potential is poor for open 4f shells, so it melted Y in place of Dy, and only the DFT relaxation tells the two apart. There Dy is trivalent, with its 4f electrons held in the core, so their levels are left out of the gap.", "check_against_measurements": "This method missed its check: for six elements, differences between mean shifts were 0.32 V off, where 0.25 was allowed and predicting no change gives 0.44. That supports a large change's direction, and not its size. The other quantities are unchecked. Measured with Dy alone, in other stacks: about −0.25 V from a 1 nm cap, of which an unknown share reached the interface (Van Elshocht et al., Journal of Vacuum Science and Technology B 27, 209, 2009). No measured shift was compared for Lu.", "limits": "There is no silicon channel, gate metal or fixed charge, and the layer was put at the interface by hand. The potentials have no explicit long-range electrostatics. PET-MAD's energies favour large dipoles more than r²SCAN's do, so it probably exaggerates differences between layers. The slab's free faces can set its gap. The melt's height is fixed by an assumed volume for each oxide, which the added thickness mostly repeats.", "note": "This is one small glass. Its step scatters from glass to glass by 0.6 to 1.2 V, depending on the layer, so only the mean of many is a prediction. A state's shares are as our DFT code divides it among the atoms, and another division would give other shares.", "caution": "Some of these results are doubtful; see the notes after them.", "zero_of_the_shifts": "The blank only adds HfO₂ to HfO₂, which should shift nothing, yet its vacuum step lies 0.26 ± 0.05 V from that of the stack with no layer, for an unknown cause. So the zero of these shifts is unsure by about that much, and those from the blank were mostly more negative than the measured ones.", "threshold_shift_of_all_cells_V": {"mean": -0.38, "standard_error": 0.07, "cells": 128, "mean_from_the_stack_with_no_layer": -0.116}, "r2SCAN": {"vacuum_step_hafnia_less_silica_eV": -0.137, "slab_gap_eV": 3.943, "highest_filled_state_shares": {"Si": 0.0, "O": 0.94, "Hf": 0.04, "Dy": 0.02, "Lu": 0.0}, "lowest_empty_state_shares": {"Si": 0.16, "O": 0.64, "Hf": 0.03, "Dy": 0.15, "Lu": 0.02}, "threshold_shift_V": -1.268, "largest_force_left_eV_per_angstrom": 0.088, "dopants": {"Dy": {"effective_coordination_number": 5.39, "oxygen_bond_angstrom": 2.262, "share_of_its_oxygens_on_Si": 0.29, "share_of_its_oxygens_on_Hf": 0.68}, "Lu": {"effective_coordination_number": 4.39, "oxygen_bond_angstrom": 2.169, "share_of_its_oxygens_on_Si": 0.78, "share_of_its_oxygens_on_Hf": 0.44}}, "Si_O_Si_bridges": 43, "oxygens_on_one_Si": 11, "O_O_bonds": 0}, "structure_from_the_learned_potentials": {"cell_angstrom": [10.5, 10.5, 29.0], "elements": "Si O Si O O Si Si O Si O O O O Si O Si O O O O Si O Si O O Si Si Si O O O O Si O O Si O O O Si O O O Si O Si O O O O O O O Si Si O O O O O O O Si Si Si O Si O O Si O O O Hf O O O Hf Hf O Hf O O O O O O O O O O Hf O O O Hf O O O Hf O O O O O Hf O O O Hf O Hf O Hf Hf O Hf O O O O O Hf Hf O Hf Hf O O O Hf O Hf Hf O O Hf O O O Hf O Hf Hf O O Dy Dy O O O Dy Dy Lu O O Dy O O Dy O O Lu O", "tags": "00001100011011111111101000011110101011010100110101001100111000000000110012211121221212212221111111212211222122122122121112221111221221122122211111111111111111111111", "positions_angstrom": [[4.75, 7.036, 8.786], [2.42, 5.132, 6.04], [0.911, 1.338, 6.304], [9.968, 1.146, 5.536], [7.496, 3.398, 12.126], [7.345, 5.65, 9.412], [4.015, 5.354, 6.417], [6.361, 6.863, 8.996], [9.177, 10.267, 5.968], [0.196, 8.878, 9.946], [5.958, 9.198, 11.379], [8.077, 5.046, 8.138], [1.542, 0.461, 15.819], [3.864, 1.856, 10.87], [6.376, 4.514, 9.968], [10.049, 10.009, 10.944], [2.568, 5.114, 10.423], [8.516, 9.694, 11.358], [4.933, 2.969, 11.319], [4.455, 6.954, 10.426], [1.708, 3.905, 9.767], [4.184, 5.686, 8.026], [2.891, 6.632, 10.728], [8.884, 2.545, 8.25], [4.571, 6.675, 5.629], [6.017, 2.934, 6.392], [1.333, 4.062, 6.633], [6.196, 3.983, 11.466], [2.446, 7.667, 9.552], [1.293, 4.015, 16.011], [4.411, 1.09, 9.539], [9.097, 10.41, 7.608], [1.257, 6.642, 13.23], [2.568, 8.235, 5.648], [2.335, 2.565, 10.495], [8.727, 3.839, 7.277], [6.777, 0.763, 12.722], [6.926, 0.86, 9.984], [7.56, 3.459, 6.188], [10.114, 5.67, 10.624], [10.188, 4.301, 6.64], [5.718, 5.32, 12.359], [1.618, 2.688, 5.798], [0.97, 7.788, 9.001], [0.271, 6.356, 9.293], [7.024, 10.392, 11.354], [4.386, 8.223, 7.725], [9.339, 9.162, 17.514], [6.209, 0.022, 7.644], [9.908, 0.892, 10.051], [0.701, 8.116, 7.466], [10.209, 9.089, 5.448], [0.202, 4.111, 10.428], [2.493, 4.041, 14.703], [6.171, 10.5, 6.014], [0.667, 1.459, 7.904], [8.519, 5.93, 10.526], [3.771, 4.172, 13.568], [2.66, 7.112, 12.261], [5.818, 1.536, 5.553], [7.659, 10.104, 5.438], [1.819, 3.884, 8.155], [4.148, 8.184, 6.102], [5.887, 1.155, 8.754], [1.2, 8.951, 6.162], [4.926, 4.071, 6.0], [9.696, 1.158, 8.494], [5.078, 9.391, 5.513], [0.208, 6.324, 11.978], [5.142, 4.954, 13.882], [1.77, 10.483, 6.174], [5.759, 2.565, 7.963], [3.898, 9.085, 17.423], [4.335, 2.336, 23.137], [0.335, 9.339, 21.549], [4.271, 3.511, 18.528], [9.278, 2.774, 16.985], [5.375, 9.389, 19.365], [7.001, 7.585, 22.035], [9.51, 7.729, 19.638], [4.338, 5.834, 23.136], [3.192, 0.586, 23.559], [1.669, 2.236, 17.831], [5.634, 7.584, 23.507], [1.461, 7.634, 19.966], [0.337, 5.838, 21.549], [5.586, 9.338, 21.551], [8.865, 5.831, 18.105], [0.382, 4.085, 23.504], [8.111, 2.335, 21.746], [8.114, 5.836, 21.744], [0.334, 2.155, 15.639], [1.274, 6.063, 17.927], [0.851, 7.803, 14.22], [1.403, 9.251, 17.809], [2.464, 4.344, 17.718], [4.16, 1.388, 16.262], [1.458, 0.538, 19.937], [8.442, 4.086, 23.557], [10.473, 5.892, 19.46], [5.583, 2.337, 21.55], [3.194, 7.586, 23.558], [9.408, 0.526, 15.491], [6.409, 4.756, 17.349], [0.332, 2.334, 21.546], [9.587, 2.334, 23.134], [3.191, 4.086, 23.562], [6.731, 7.559, 19.685], [5.633, 4.085, 23.506], [9.59, 9.335, 23.137], [3.803, 6.105, 17.664], [9.586, 5.834, 23.134], [0.385, 0.587, 23.506], [8.095, 3.964, 18.179], [1.75, 4.086, 22.033], [2.864, 9.337, 21.747], [2.855, 0.485, 17.449], [5.586, 5.835, 21.549], [6.65, 0.515, 19.971], [7.317, 7.335, 16.296], [1.629, 4.143, 19.759], [8.444, 0.588, 23.561], [4.337, 9.336, 23.136], [7.0, 0.586, 22.036], [6.746, 3.985, 19.903], [0.066, 9.471, 19.37], [8.026, 7.735, 18.066], [9.592, 3.918, 19.586], [2.861, 2.337, 21.748], [2.864, 5.835, 21.747], [2.683, 7.638, 18.369], [5.634, 0.587, 23.508], [1.75, 0.585, 22.032], [5.475, 3.136, 16.428], [10.053, 2.449, 13.781], [8.112, 9.336, 21.753], [1.752, 7.586, 22.033], [3.658, 4.085, 15.971], [8.443, 7.583, 23.561], [0.384, 7.587, 23.505], [7.0, 4.086, 22.033], [9.557, 0.776, 19.028], [5.484, 2.176, 19.52], [0.373, 2.278, 19.431], [0.482, 10.398, 12.175], [6.708, 2.257, 17.92], [4.84, 0.773, 14.107], [8.061, 0.611, 17.206], [2.068, 2.496, 14.251], [1.638, 5.264, 13.921], [3.432, 1.025, 12.182], [5.029, 7.78, 12.612], [0.192, 9.282, 15.731], [7.899, 2.257, 13.808], [4.166, 7.755, 19.687], [6.58, 9.382, 17.752], [5.351, 7.938, 16.072], [6.172, 3.955, 14.633], [4.939, 9.175, 14.282], [5.343, 5.722, 19.254], [4.197, 0.628, 19.097], [4.962, 6.456, 14.453], [1.196, 1.82, 12.457], [6.578, 1.592, 15.398]]}, "structure_after_r2SCAN": {"cell_angstrom": [10.5, 10.5, 29.0], "elements": "Si O Si O O Si Si O Si O O O O Si O Si O O O O Si O Si O O Si Si Si O O O O Si O O Si O O O Si O O O Si O Si O O O O O O O Si Si O O O O O O O Si Si Si O Si O O Si O O O Hf O O O Hf Hf O Hf O O O O O O O O O O Hf O O O Hf O O O Hf O O O O O Hf O O O Hf O Hf O Hf Hf O Hf O O O O O Hf Hf O Hf Hf O O O Hf O Hf Hf O O Hf O O O Hf O Hf Hf O O Dy Dy O O O Dy Dy Lu O O Dy O O Dy O O Lu O", "tags": "00001100011011111111101000011110101011010100110101001100111000000000110012211121221212212221111111212211222122122122121112221111221221122122211111111111111111111111", "positions_angstrom": [[4.75, 7.036, 8.786], [2.42, 5.132, 6.04], [0.911, 1.338, 6.304], [9.968, 1.146, 5.536], [7.475, 3.272, 12.047], [7.325, 5.632, 9.406], [4.015, 5.354, 6.417], [6.361, 6.863, 8.996], [9.177, 10.267, 5.968], [0.16, 8.86, 9.902], [5.908, 9.097, 11.269], [8.077, 5.046, 8.138], [1.386, 0.219, 15.641], [3.819, 1.771, 10.796], [6.361, 4.481, 9.929], [9.99, 9.942, 10.914], [2.558, 5.075, 10.396], [8.454, 9.613, 11.273], [4.919, 2.859, 11.219], [4.439, 6.894, 10.405], [1.693, 3.876, 9.755], [4.184, 5.686, 8.026], [2.879, 6.586, 10.717], [8.884, 2.545, 8.25], [4.571, 6.675, 5.629], [6.017, 2.934, 6.392], [1.333, 4.062, 6.633], [6.177, 3.869, 11.398], [2.434, 7.662, 9.578], [1.144, 3.81, 15.831], [4.381, 1.025, 9.458], [9.097, 10.41, 7.608], [1.247, 6.506, 13.153], [2.568, 8.235, 5.648], [2.312, 2.515, 10.424], [8.727, 3.839, 7.277], [6.694, 0.645, 12.656], [6.913, 0.838, 9.972], [7.56, 3.459, 6.188], [10.096, 5.644, 10.555], [10.188, 4.301, 6.64], [5.658, 5.177, 12.302], [1.618, 2.688, 5.798], [0.97, 7.788, 9.001], [0.263, 6.343, 9.239], [6.959, 10.3, 11.288], [4.386, 8.223, 7.725], [9.152, 8.924, 17.322], [6.209, 0.022, 7.644], [9.911, 0.866, 10.056], [0.701, 8.116, 7.466], [10.209, 9.089, 5.448], [0.176, 4.083, 10.37], [2.359, 3.84, 14.542], [6.171, 10.5, 6.014], [0.667, 1.459, 7.904], [8.501, 5.914, 10.512], [3.618, 4.002, 13.379], [2.67, 7.0, 12.262], [5.818, 1.536, 5.553], [7.659, 10.104, 5.438], [1.819, 3.884, 8.155], [4.148, 8.184, 6.102], [5.887, 1.155, 8.754], [1.2, 8.951, 6.162], [4.926, 4.071, 6.0], [9.696, 1.158, 8.494], [5.078, 9.391, 5.513], [0.202, 6.311, 11.885], [4.98, 4.758, 13.773], [1.77, 10.483, 6.174], [5.759, 2.565, 7.963], [3.719, 8.827, 17.262], [4.154, 2.04, 22.928], [0.154, 9.044, 21.34], [4.108, 3.207, 18.306], [9.081, 2.558, 16.752], [5.19, 9.108, 19.166], [6.82, 7.29, 21.826], [9.314, 7.467, 19.428], [4.157, 5.538, 22.927], [3.011, 0.29, 23.35], [1.458, 1.974, 17.601], [5.453, 7.288, 23.298], [1.262, 7.35, 19.758], [0.156, 5.542, 21.34], [5.405, 9.042, 21.342], [8.696, 5.567, 17.902], [0.201, 3.79, 23.295], [7.93, 2.04, 21.537], [7.933, 5.54, 21.535], [0.209, 1.928, 15.5], [1.082, 5.79, 17.741], [0.844, 7.641, 14.158], [1.217, 8.986, 17.606], [2.289, 4.091, 17.543], [3.986, 1.132, 16.106], [1.284, 0.258, 19.707], [8.261, 3.79, 23.348], [10.285, 5.638, 19.264], [5.402, 2.041, 21.341], [3.012, 7.291, 23.349], [9.244, 0.339, 15.296], [6.231, 4.527, 17.183], [0.151, 2.039, 21.337], [9.406, 2.039, 22.925], [3.01, 3.791, 23.353], [6.536, 7.268, 19.433], [5.452, 3.789, 23.298], [9.409, 9.039, 22.928], [3.607, 5.807, 17.528], [9.405, 5.539, 22.925], [0.204, 0.291, 23.297], [7.923, 3.708, 18.001], [1.569, 3.79, 21.824], [2.682, 9.041, 21.538], [2.674, 0.22, 17.292], [5.405, 5.54, 21.34], [6.472, 0.221, 19.751], [7.196, 7.112, 16.035], [1.464, 3.846, 19.552], [8.263, 0.292, 23.352], [4.156, 9.04, 22.927], [6.819, 0.29, 21.827], [6.568, 3.703, 19.711], [-0.123, 9.206, 19.164], [7.858, 7.464, 17.834], [9.419, 3.645, 19.387], [2.68, 2.041, 21.539], [2.683, 5.539, 21.538], [2.503, 7.363, 18.188], [5.452, 0.292, 23.299], [1.569, 0.289, 21.823], [5.295, 2.896, 16.297], [9.946, 2.298, 13.638], [7.931, 9.04, 21.544], [1.571, 7.29, 21.824], [3.516, 3.865, 15.786], [8.262, 7.287, 23.352], [0.203, 7.291, 23.296], [6.818, 3.79, 21.824], [9.378, 0.529, 18.812], [5.316, 1.888, 19.33], [0.2, 2.008, 19.238], [0.402, 10.259, 12.173], [6.555, 2.008, 17.752], [4.727, 0.575, 13.985], [7.877, 0.358, 17.013], [1.966, 2.286, 14.115], [1.507, 5.07, 13.77], [3.37, 0.905, 12.064], [5.115, 7.582, 12.539], [0.019, 9.082, 15.561], [7.798, 2.138, 13.781], [3.972, 7.484, 19.507], [6.393, 9.107, 17.536], [5.206, 7.74, 15.929], [5.992, 3.715, 14.492], [4.915, 8.982, 14.154], [5.172, 5.447, 19.074], [4.018, 0.352, 18.92], [4.786, 6.243, 14.365], [1.078, 1.709, 12.32], [6.422, 1.36, 15.281]]}, "notes_on_the_results": {"known_limit": "Where our DFT code holds a lanthanide's 4f shell in the core, it uses pslibrary's PAW files with an added f projector. That projector was set by agreement with VASP, so a repeat in VASP isn't wholly independent. "}, "run_times": ["melt and quench of 2 cells with the learned potential PET-MAD, 64 runs (164 atoms): 1,991 to 6,834 s each on 4 vCPUs (AMD EPYC, Intel Xeon).", "r²SCAN relaxation in our DFT code, 128 runs (164 atoms): 151 to 884 s each on 16 vCPUs (AMD EPYC, Intel Xeon).", "HSE06 single point in our DFT code, 4 runs (164 atoms): 485 to 964 s each on 16 vCPUs (AMD EPYC, Intel Xeon)."]}